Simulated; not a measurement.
{"series": "Zr(CH3)2* + H* → Zr(CH3)* + CH4*, on the clean faces of conductors", "what_changes": "the face", "about": "These values are gathered from the members' own records, and the series may have further members that aren't given here. A pair of members is compared in the methods that have both. The methods disagree on it if two put it in opposite orders, each by more than any stated margin, and it's otherwise too close to tell if one is within that margin. Signs are counted likewise. A percentage is null where the mean size is within the margin. Agreement between methods doesn't show that they're right.", "quantities": [{"quantity": "the reaction's energy, in eV", "methods_and_checks": ["Plane-wave PAW DFT. rev-vdW-DF2 made the structures and vibrations, from starts that learned potentials proposed, and r²SCAN+rVV10, optB88-vdW and RPBE are single points on those structures. optB88-vdW is close kin to rev-vdW-DF2, so their agreement shows little, and RPBE has no dispersion, so it binds large fragments too weakly. A star marks what is adsorbed. Each fragment is alone in its cell on a clean face, where a film that grows is crowded and rough. Energies are electronic, with no zero-point energy unless they say so. Against 9 binding energies of H, O and small molecules on Ru, Rh and Ir, derived from measurements, the mean absolute error was 0.33 eV (29% of the mean size) in rev-vdW-DF2, 0.49 (43%) in r²SCAN+rVV10, 0.33 (29%) in optB88-vdW and 0.29 (25%) in RPBE. In rev-vdW-DF2, all of them were too strong. RPBE's error is mostly that of NH₃ and two alkanes, which it binds too weakly or not at all. In rev-vdW-DF2, 7 differences between them of over 0.2 eV (0.61 on average) were 25% off, and 100% had the right sign. So rev-vdW-DF2 missed our pass mark (0.2 eV and 25%, with differences under 50% off and 85% right in sign). Trends between faces are barely tested. No measured case had a halogen, a precursor or a large ligand, or was on Mo or a compound. In all 26 whole reactions that were checked against tabulated enthalpies (of metal halides, carbonyls and RuO₄), all four methods put the way from the gaseous precursor to the film too far uphill, by a mean 1.6 to 1.9 eV a molecule (47% to 57% of the mean size). Their spread doesn't show this error, and how it's shared among the steps is unknown."], "members": [{"member": "D0₂₃-ZrAl₃(110)", "rev-vdW-DF2": 0.37, "r²SCAN+rVV10": 0.48, "optB88-vdW": 0.31, "RPBE": -0.1}, {"member": "ZrSi₂(021)", "rev-vdW-DF2": 0.09, "r²SCAN+rVV10": 0.19, "optB88-vdW": 0.03, "RPBE": -0.37}], "agreement": {"margin": 0.05, "all methods but RPBE": {"on_each_member's_sign": {"agree": 1, "disagree": 0, "too_close_to_tell": 1}, "on_each_pair's_order": {"agree": 1, "disagree": 0}}, "all methods": {"on_each_member's_sign": {"agree": 0, "disagree": 2}, "on_each_pair's_order": {"agree": 1, "disagree": 0}}, "r²SCAN+rVV10 against rev-vdW-DF2": {"on_each_member's_sign": {"agree": 2, "disagree": 0}, "on_each_pair's_order": {"agree": 1, "disagree": 0}, "mean_difference": 0.105, "mean_absolute_difference_as_percent_of_the_mean_size": 45.7, "mean_absolute_difference_in_changes_between_members_as_percent_of_their_mean_size": 3.6}, "optB88-vdW against rev-vdW-DF2": {"on_each_member's_sign": {"agree": 1, "disagree": 0, "too_close_to_tell": 1}, "on_each_pair's_order": {"agree": 1, "disagree": 0}, "mean_difference": -0.06, "mean_absolute_difference_as_percent_of_the_mean_size": 26.1, "mean_absolute_difference_in_changes_between_members_as_percent_of_their_mean_size": 0.0}, "RPBE against rev-vdW-DF2": {"on_each_member's_sign": {"agree": 0, "disagree": 2}, "on_each_pair's_order": {"agree": 1, "disagree": 0}, "mean_difference": -0.465, "mean_absolute_difference_as_percent_of_the_mean_size": 202.2, "mean_absolute_difference_in_changes_between_members_as_percent_of_their_mean_size": 3.6}}}, {"quantity": "the barrier, as the rise from the reactants to the highest of them, the top and the products, in eV", "methods_and_checks": ["Plane-wave PAW DFT. rev-vdW-DF2 made the structures and vibrations, from starts that learned potentials proposed, and r²SCAN+rVV10, optB88-vdW and RPBE are single points on those structures. optB88-vdW is close kin to rev-vdW-DF2, so their agreement shows little, and RPBE has no dispersion, so it binds large fragments too weakly. A star marks what is adsorbed. Each fragment is alone in its cell on a clean face, where a film that grows is crowded and rough. Energies are electronic, with no zero-point energy unless they say so. Against 15 barriers of small molecules on Ru, Rh, Ir and NiAl, derived from measurements (three are those of functionals that match molecular beams, one of them RPBE), the mean absolute error was 0.41 eV (46% of the mean size) in rev-vdW-DF2, 0.50 (55%) in r²SCAN+rVV10, 0.35 (39%) in optB88-vdW and 0.16 (18%) in RPBE. On average rev-vdW-DF2 put the 7 from the gas 0.56 eV (77%) too low, the 5 splittings on the surface 0.29 eV (31%) too low and the 3 recombinations 0.28 eV (22%) too high. In rev-vdW-DF2, 29 differences between them of over 0.2 eV (0.87 on average) were 58% off, and 86% had the right sign. So rev-vdW-DF2 missed our pass mark (0.2 eV and 25%, with differences under 50% off and 85% right in sign). RPBE met it. Trends between faces are barely tested. No measured case had a halogen, a precursor or a large ligand, or was on Mo or a silicide. In all 26 whole reactions that were checked against tabulated enthalpies (of metal halides, carbonyls and RuO₄), all four methods put the way from the gaseous precursor to the film too far uphill, by a mean 1.6 to 1.9 eV a molecule (47% to 57% of the mean size). Their spread doesn't show this error, and how it's shared among the steps is unknown."], "members": [{"member": "D0₂₃-ZrAl₃(110)", "rev-vdW-DF2": 0.88, "r²SCAN+rVV10": 0.95, "optB88-vdW": 0.9, "RPBE": 0.81}, {"member": "ZrSi₂(021)", "rev-vdW-DF2": 1.11, "r²SCAN+rVV10": 1.19, "optB88-vdW": 1.11, "RPBE": 0.97}], "agreement": {"margin": 0.05, "all methods but RPBE": {"on_each_member's_sign": {"agree": 2, "disagree": 0}, "on_each_pair's_order": {"agree": 1, "disagree": 0}}, "all methods": {"on_each_member's_sign": {"agree": 2, "disagree": 0}, "on_each_pair's_order": {"agree": 1, "disagree": 0}}, "r²SCAN+rVV10 against rev-vdW-DF2": {"on_each_member's_sign": {"agree": 2, "disagree": 0}, "on_each_pair's_order": {"agree": 1, "disagree": 0}, "mean_difference": 0.075, "mean_absolute_difference_as_percent_of_the_mean_size": 7.5, "mean_absolute_difference_in_changes_between_members_as_percent_of_their_mean_size": 4.3}, "optB88-vdW against rev-vdW-DF2": {"on_each_member's_sign": {"agree": 2, "disagree": 0}, "on_each_pair's_order": {"agree": 1, "disagree": 0}, "mean_difference": 0.01, "mean_absolute_difference_as_percent_of_the_mean_size": 1.0, "mean_absolute_difference_in_changes_between_members_as_percent_of_their_mean_size": 8.7}, "RPBE against rev-vdW-DF2": {"on_each_member's_sign": {"agree": 2, "disagree": 0}, "on_each_pair's_order": {"agree": 1, "disagree": 0}, "mean_difference": -0.105, "mean_absolute_difference_as_percent_of_the_mean_size": 10.6, "mean_absolute_difference_in_changes_between_members_as_percent_of_their_mean_size": 30.4}}}]}